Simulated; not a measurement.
{"formula": "Rb2CoCl4", "space_group": "Pnma", "property": "Bader charges", "method": {"name": "r²SCAN+U+rVV10 (U = 2.3 eV on Co), with Bader's analysis of the density", "program": "our DFT code", "known_error": "In our tests on over 100 crystals, our DFT code's and VASP's mean charges of an element differed by 0.01 e in the median, and by about 0.3 e at most, in perchlorates, where our DFT code's match a calculation with all the electrons."}, "notes": ["A Bader charge is not an oxidation state: in a salt it's usually smaller, and in an alloy it also counts how the atoms share the space.", "Our own script averages the atoms' charges, and gives any maximum of the density on a bond between two like atoms of a non-metal or metalloid to those atoms.", "The remaining notes are on the crystal's structure and ground state.", "In our tests on five chlorides and bromides, the gap in r²SCAN with a U was up to 1.5 eV too narrow.", "r²SCAN+U+rVV10 can choose the wrong magnetic order, or give one to a crystal that really has none."], "caution": "The crystal's structure or ground state is in some doubt; see the notes after the results.", "structure": {"cell": {"a": 9.251, "b": 7.089, "c": 12.514}, "sites": [["Rb", "4c", 0.0189, 0.25, 0.1742], ["Rb", "4c", 0.3724, 0.25, 0.9129], ["Co", "4c", 0.2746, 0.25, 0.5754], ["Cl", "4c", 0.0184, 0.25, 0.9086], ["Cl", "4c", 0.1839, 0.25, 0.4068], ["Cl", "8d", 0.1767, 0.5064, 0.6538]], "relaxed_in": "r²SCAN+U+rVV10 (U = 2.3 eV on Co)", "starting_structure": "a calculated one from the Materials Project"}, "values": {"mean_charges_e": {"Rb": 0.88, "Co": 1.19, "Cl": -0.74}, "mean_basin_volumes_Å3": {"Rb": 28.2, "Co": 12.6, "Cl": 34.0}}, "ground_state": {"method": "r²SCAN+U+rVV10", "program": "our DFT code", "energy_above_hull_meV_per_atom": 1, "magnetic_order": "ferrimagnetic", "kind_of_order_is_decided_in_this_method": false}, "notes_on_the_results": {"notes": ["The remaining notes are on the crystal's structure and ground state.", "The crystal's relaxation began in space group Pna2_1 with 28 atoms in the primitive cell, and ended within 0.03 Å of the higher symmetry of space group Pnma.", "The magnetic order is undecided, since the lowest states are too close to rank with confidence.", "The gap depends on the order: in r²SCAN+U+rVV10 and on the same k-points, another state, with opposed spins and no net moment, has a gap that is 0.07 eV wider."]}, "run_times": {"this_property": ["Our DFT code, r²SCAN+U+rVV10 single point with Bader charges (28 atoms, 48 k-points, spin-polarised): 2.9 min on 16 vCPUs (AMD EPYC)."]}}